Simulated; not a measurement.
{"material": "Al0.67Sc0.33N with Mg on 2.08% of the cation sites and Si on 2.08% of the cation sites, stress-free", "series": ["Al0.67Sc0.33N with 1 Mg on cation sites and 1 X on cation sites, in a cell of 48 formula units, stress-free: the element X changes", "Al0.67Sc0.33N with 1 X on cation sites and 1 Si on cation sites, in a cell of 48 formula units, stress-free: the element X changes", "Al0.67Sc0.33N with n Mg on cation sites and n Si on cation sites, in a cell of 48 formula units, stress-free: the number n changes"], "method": "Plane-wave PAW DFT in our DFT code, with static nuclei, in a neutral periodic cell of 48 formula units, Al30Sc16SiMgN48. Structures were searched with the learned potential PET-MAD, which also proposed the steps, and relaxed on r²SCAN+rVV10's forces at the k-point (¼, ¼, ¼). Values in r²SCAN, PBEsol and LDA are each relaxed again in that functional, on its own lattice, and HSE06's are single points on the r²SCAN+rVV10 structures. Energies, gaps and charges are taken on four k-points that include Γ, after a search for lower electronic states, which also tries spin in the main method, and in the others if the gap is narrow. A gap is between the last filled and the first empty level there, a defect's included. The smooth cutoff is centred at 570 eV, or 510 eV in HSE06. The cell's size and c/a are free, and it keeps its hexagonal or cubic shape. The cations are in one fixed quasi-random arrangement. Coordinations are Hoppe's effective ones, with their weighted bond lengths. The layered structure is the wurtzite's own cell, relaxed with each column's mean buckling held at zero, so it needn't be a minimum. Rock salt and zinc blende have a quasi-random arrangement of their own. Two cells' levels are lined up by the mean electrostatic potential at their N atoms. There is no vibrational, surface or interface energy.", "known_errors": ["The checks against measurements give mean differences, for r²SCAN+rVV10 unless another method is named. Our marks were set beforehand. A value's is in brackets, and changes between compositions or stresses have to be within 50% of their size, with 80% going the right way.", "The lattice constant a, against AlScN and GaScN films: 0.8% off on 13 values (mark 1%); the changes are 31% off; 9 of 9 go the right way. This met our marks.", "The ratio c/a, against AlScN, AlBN, GaScN and ZnMgO films: 0.9% off on 20 values (mark 1.5%); the changes are 33% off; 12 of 12 go the right way. This met our marks.", "The HSE06 gap, against AlScN, AlBN, AlYN and ZnMgO films: 12% off on 13 values (mark 10%); the changes are 39% off; 7 of 8 go the right way. This missed our marks.", "The dopant's share past which rock salt is lower than wurtzite, against where it first appears in films: 33% off on 4 values (mark 25%). This missed our marks. It's 49% against 35 to 40% in AlScN, 37% against 58% in ZnMgO, and 19% against 30% in AlCrN.", "Other dopants weren't checked, nor the effects of vacancies or strain.", "VASP's r²SCAN+rVV10 differs by 1% on 7 energies (of 339 meV per formula unit on average).", "In undoped crystals, on 33 energies (of 350 meV per formula unit on average), the differences from the RPA are 3% for r²SCAN+rVV10, 5% for r²SCAN, 9% for PBEsol, 6% for LDA and 4% for HSE06.", "A doped cell's stress-free phases are searched twice, the second time harder. So a lower form may remain.", "Another quasi-random arrangement of the dopants changed 36 energies between phases by 5% on average, and 27 meV per formula unit at most."], "energy_over_the_wurtzite_phase_meV_per_formula_unit": {"layered hexagonal (held flat)": {"r²SCAN+rVV10": 75.0, "r²SCAN": 85.8, "PBEsol": 40.5, "LDA": 30.4, "HSE06": 73.9, "methods_agree_on_the_sign": "yes"}, "rock salt": {"r²SCAN+rVV10": 107.5, "r²SCAN": 152.9, "PBEsol": 32.7, "LDA": 9.1, "HSE06": 115.6, "methods_agree_on_the_sign": "yes"}, "zinc blende": {"r²SCAN+rVV10": 103.5, "r²SCAN": 102.0, "PBEsol": 99.4, "LDA": 103.7, "HSE06": 106.9, "methods_agree_on_the_sign": "yes"}}, "lowest_of_these": {"r²SCAN+rVV10": "wurtzite", "r²SCAN": "wurtzite", "PBEsol": "wurtzite", "LDA": "wurtzite", "HSE06": "wurtzite"}, "changes": {"from": "AlN with Sc on 33.3% of the cation sites, stress-free", "the layered hexagonal (held flat) phase's energy over the wurtzite phase's, in meV per formula unit": {"r²SCAN+rVV10": -0.6, "r²SCAN": -0.5, "PBEsol": -0.2, "LDA": -0.6, "HSE06": -0.2, "methods_agree_on_the_sign": "too close to tell"}, "the rock salt phase's energy over the wurtzite phase's, in meV per formula unit": {"r²SCAN+rVV10": 5.6, "r²SCAN": 5.5, "PBEsol": 6.3, "LDA": 5.8, "HSE06": 6.6, "methods_agree_on_the_sign": "yes"}, "the zinc blende phase's energy over the wurtzite phase's, in meV per formula unit": {"r²SCAN+rVV10": -0.1, "r²SCAN": -0.1, "PBEsol": 0.5, "LDA": 0.5, "HSE06": 0.0, "methods_agree_on_the_sign": "too close to tell"}, "the wurtzite phase's gap, in eV": {"r²SCAN+rVV10": 0.07, "r²SCAN": 0.06, "PBEsol": 0.1, "LDA": 0.11, "HSE06": 0.06, "methods_agree_on_the_sign": "yes"}, "the wurtzite phase's last filled and first empty levels, in eV": {"HSE06": [0.09, 0.16]}}, "phases": {"wurtzite": {"search": "PET-MAD relaxed 51 starts, of which 51 kept this phase, and r²SCAN+rVV10 refined 2.", "r²SCAN+rVV10": {"a_A": 3.262, "c_A": 5.001, "c_over_a": 1.533, "mean_u": 0.3945, "least_and_most_buckling_of_a_column_A": [0.34, 0.62], "volume_per_cation_site_A3": 23.04, "by_element": {"Al": {"coordination": 4.0, "bond_A": 1.906, "bader_charge_e": 2.49}, "Sc": {"coordination": 4.0, "bond_A": 2.072, "bader_charge_e": 1.88}, "Mg": {"coordination": 4.0, "bond_A": 2.058, "bader_charge_e": 1.69}, "Si": {"coordination": 4.0, "bond_A": 1.792, "bader_charge_e": 3.12}, "N": {"coordination": 3.8, "bond_A": 1.943, "bader_charge_e": -2.29}}}, "r²SCAN": {"a_A": 3.264, "c_A": 5.019}, "PBEsol": {"a_A": 3.268, "c_A": 4.983}, "LDA": {"a_A": 3.245, "c_A": 4.927}, "gap_eV": {"r²SCAN+rVV10": 3.77, "r²SCAN": 3.81, "PBEsol": 3.29, "LDA": 3.25, "HSE06": 4.64}}, "layered hexagonal (held flat)": {"r²SCAN+rVV10": {"a_A": 3.433, "c_A": 4.274, "c_over_a": 1.245, "mean_u": 0.5, "least_and_most_buckling_of_a_column_A": [0.0, 0.0], "volume_per_cation_site_A3": 21.81, "by_element": {"Al": {"coordination": 4.6, "bond_A": 1.977, "bader_charge_e": 2.51}, "Sc": {"coordination": 4.9, "bond_A": 2.109, "bader_charge_e": 1.88}, "Mg": {"coordination": 4.6, "bond_A": 2.111, "bader_charge_e": 1.7}, "Si": {"coordination": 4.4, "bond_A": 1.861, "bader_charge_e": 3.12}, "N": {"coordination": 4.6, "bond_A": 2.012, "bader_charge_e": -2.29}}}, "r²SCAN": {"a_A": 3.438, "c_A": 4.28}, "PBEsol": {"a_A": 3.439, "c_A": 4.262}, "LDA": {"a_A": 3.412, "c_A": 4.222}, "gap_eV": {"r²SCAN+rVV10": 2.04, "r²SCAN": 2.06, "PBEsol": 1.63, "LDA": 1.58, "HSE06": 2.88}, "last_filled_and_first_empty_levels'_shifts_from_the_wurtzite_phase_eV": {"HSE06": [1.21, -0.55]}}, "rock salt": {"search": "PET-MAD relaxed 51 starts, of which 51 kept this phase, and r²SCAN+rVV10 refined 2.", "r²SCAN+rVV10": {"a_A": 4.214, "volume_per_cation_site_A3": 18.71, "by_element": {"Al": {"coordination": 5.8, "bond_A": 2.067, "bader_charge_e": 2.52}, "Sc": {"coordination": 5.9, "bond_A": 2.162, "bader_charge_e": 1.89}, "Mg": {"coordination": 5.9, "bond_A": 2.151, "bader_charge_e": 1.71}, "Si": {"coordination": 6.0, "bond_A": 1.97, "bader_charge_e": 3.09}, "N": {"coordination": 5.8, "bond_A": 2.093, "bader_charge_e": -2.31}}}, "r²SCAN": {"a_A": 4.22}, "PBEsol": {"a_A": 4.213}, "LDA": {"a_A": 4.177}, "gap_eV": {"r²SCAN+rVV10": 1.75, "r²SCAN": 1.78, "PBEsol": 1.27, "LDA": 1.2, "HSE06": 2.55}, "last_filled_and_first_empty_levels'_shifts_from_the_wurtzite_phase_eV": {"HSE06": [1.09, -1.0]}}, "zinc blende": {"search": "PET-MAD relaxed 51 starts, of which 51 kept this phase, and r²SCAN+rVV10 refined 2.", "r²SCAN+rVV10": {"a_A": 4.533, "volume_per_cation_site_A3": 23.28, "by_element": {"Al": {"coordination": 4.0, "bond_A": 1.91, "bader_charge_e": 2.48}, "Sc": {"coordination": 4.0, "bond_A": 2.072, "bader_charge_e": 1.86}, "Mg": {"coordination": 4.0, "bond_A": 2.064, "bader_charge_e": 1.69}, "Si": {"coordination": 4.0, "bond_A": 1.788, "bader_charge_e": 3.12}, "N": {"coordination": 3.8, "bond_A": 1.947, "bader_charge_e": -2.27}}}, "r²SCAN": {"a_A": 4.539}, "PBEsol": {"a_A": 4.534}, "LDA": {"a_A": 4.497}, "gap_eV": {"r²SCAN+rVV10": 3.0, "r²SCAN": 3.03, "PBEsol": 2.55, "LDA": 2.55, "HSE06": 3.75}, "last_filled_and_first_empty_levels'_shifts_from_the_wurtzite_phase_eV": {"HSE06": [0.04, -0.85]}}}, "r²SCAN+rVV10_structure_of_the_wurtzite_phase": {"cell_A": [[9.786, 0.0, 0.0], [0.0, 11.3, 0.0], [0.0, 0.0, 10.002]], "fractional_positions": {"Al": "0.9988 0.0102 0.0022; 0.1666 0.2435 0.0019; 0.9971 0.1608 0.2517; 0.9928 0.0072 0.5035; 0.1536 0.2529 0.5026; 0.9959 0.1706 0.7535; 0.1634 0.4096 0.7557; 0.1585 0.9255 0.2560; 0.9902 0.4943 0.5109; 0.9932 0.6693 0.7428; 0.1591 0.9220 0.7508; 0.3333 0.1689 0.2624; 0.5071 0.4096 0.2591; 0.5100 0.2491 0.4993; 0.3391 0.4955 0.0074; 0.5029 0.7467 0.9983; 0.5102 0.9198 0.2592; 0.5136 0.7496 0.5058; 0.5060 0.9117 0.7458; 0.8326 0.2450 0.9988; 0.6697 0.1622 0.2589; 0.6745 0.9984 0.5042; 0.8328 0.2505 0.5038; 0.6723 0.1657 0.7483; 0.6589 0.4981 0.9970; 0.8354 0.9212 0.2575; 0.6789 0.5012 0.5046; 0.8304 0.7509 0.5087; 0.6746 0.6680 0.7530; 0.8383 0.9230 0.7479", "Sc": "0.1600 0.4091 0.2399; 0.9974 0.4952 0.9815; 0.1607 0.7560 0.9994; 0.1579 0.7544 0.4935; 0.3342 0.9973 0.0057; 0.5012 0.2531 0.0021; 0.3366 0.9982 0.4842; 0.3300 0.1632 0.7352; 0.5041 0.4178 0.7379; 0.3386 0.6733 0.2406; 0.3301 0.4955 0.4866; 0.3327 0.6689 0.7479; 0.6698 0.9995 0.9967; 0.8305 0.4101 0.2481; 0.8329 0.7564 0.9916; 0.6694 0.6687 0.2460", "Mg": "0.9935 0.6689 0.2573", "Si": "0.8308 0.4132 0.7542", "N": "0.9967 0.0027 0.1938; 0.1655 0.2292 0.1925; 0.9926 0.1686 0.4439; 0.1437 0.4120 0.4480; 0.9977 0.0096 0.6927; 0.1479 0.2542 0.6915; 0.9989 0.1734 0.9432; 0.1826 0.4060 0.9497; 0.9932 0.5010 0.1826; 0.1641 0.7663 0.2090; 0.9830 0.6553 0.4696; 0.1476 0.9307 0.4428; 0.9881 0.4894 0.7127; 0.1524 0.7586 0.7059; 0.9981 0.6657 0.9296; 0.1540 0.9314 0.9398; 0.3381 0.0026 0.2259; 0.5027 0.2448 0.2145; 0.3308 0.1857 0.4564; 0.5212 0.4127 0.4538; 0.3343 0.9823 0.6959; 0.5151 0.2423 0.6893; 0.3265 0.1686 0.9429; 0.4979 0.4256 0.9423; 0.3468 0.4880 0.2042; 0.5060 0.7687 0.1853; 0.3478 0.6761 0.4546; 0.5222 0.9092 0.4476; 0.3157 0.4928 0.6930; 0.5182 0.7495 0.6940; 0.3404 0.6591 0.9639; 0.5015 0.9024 0.9334; 0.6693 0.0031 0.2071; 0.8325 0.2337 0.1884; 0.6728 0.1636 0.4503; 0.8326 0.4121 0.4561; 0.6711 0.0016 0.6967; 0.8331 0.2603 0.6971; 0.6757 0.1716 0.9349; 0.8133 0.4057 0.9304; 0.6553 0.4906 0.1848; 0.8325 0.7673 0.1954; 0.6720 0.6635 0.4563; 0.8363 0.9168 0.4512; 0.6949 0.5029 0.6958; 0.8316 0.7566 0.7025; 0.6577 0.6578 0.9430; 0.8483 0.9305 0.9340"}}, "run_times": ["one phase's search with PET-MAD, and its r²SCAN+rVV10 relaxations in our DFT code, 6 runs (96 atoms): 110 to 282 s each on 8 vCPUs (AMD EPYC 9755, Intel Xeon).", "one route's r²SCAN+rVV10 relaxations and elastic bands in our DFT code, with starts and steps from PET-MAD (96 atoms): 568 s on 8 vCPUs (AMD EPYC 9755).", "r²SCAN+rVV10 single points in our DFT code, with a search for lower electronic states and Bader charges (96 atoms): 969 s on 8 vCPUs (AMD EPYC 9755).", "the phases, bands and saddle relaxed again in r²SCAN, in our DFT code, with steps from PET-MAD (96 atoms): 501 s on 8 vCPUs (AMD EPYC 9755).", "r²SCAN single points in our DFT code, with a search for lower electronic states (96 atoms): 410 s on 8 vCPUs (AMD EPYC 9755).", "the phases, bands and saddle relaxed again in PBEsol, in our DFT code, with steps from PET-MAD (96 atoms): 428 s on 8 vCPUs (AMD EPYC 9755).", "PBEsol single points in our DFT code, with a search for lower electronic states (96 atoms): 110 s on 8 vCPUs (AMD EPYC 9755).", "the phases, bands and saddle relaxed again in LDA, in our DFT code, with steps from PET-MAD (96 atoms): 457 s on 8 vCPUs (AMD EPYC 9755).", "LDA single points in our DFT code, with a search for lower electronic states (96 atoms): 63 s on 8 vCPUs (AMD EPYC 9755).", "HSE06 single points in our DFT code, with a search for lower electronic states (96 atoms): 37 s on one H100."]}